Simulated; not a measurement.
{"formula": "SrO", "space_group": "Fm-3m", "property": "the elastic constants, and the bulk, shear and Young's moduli", "method": {"name": "small strains, starting from the crystal as relaxed in BLYP", "program": "our DFT code", "run_in": "BLYP", "as_run": ["Our DFT code strained the relaxed crystal, in BLYP."], "in_general": "The cell is strained slightly along each independent direction, its atoms are relaxed, and the elastic constants are read from the stresses, in the ground state's own method and magnetic order. The moduli are Hill's means for a dense polycrystal at 0 K. They say how a perfect crystal gives at first, and nothing of when it yields or breaks. Our DFT code, VASP or ABINIT gives the forces and stresses, and our own scripts fit the constants to them. Outside our DFT code they also relax the atoms, and they correct VASP's stress for its cutoff."}, "notes": ["Our DFT code strained the relaxed crystal, in BLYP."], "values": {"bulk_modulus_in_GPa": 81, "shear_modulus_in_GPa": 54, "Young's_modulus_in_GPa": 132}, "structure": {"cell": {"a": 5.248}, "sites": [["Sr", "4a", 0, 0, 0], ["O", "4b", 0.5, 0.5, 0.5]], "relaxed_in": "BLYP", "starting_structure": "a measured one from the Crystallography Open Database"}, "notes_on_the_results": {"notes": ["Elastic constants in GPa (atoms relaxed under strains of about 1%): C₁₁ = 149, C₁₂ = 46.6, C₄₄ = 55.3.", "A polycrystal, by Hill's mean: bulk modulus 80.6 GPa, shear modulus 53.6 GPa, Young's modulus 132 GPa, Poisson's ratio 0.23."]}, "run_times": {"this_calculation": ["Our DFT code, BLYP relaxation in a fixed cell for the elastic constants, 2 runs (2 atoms, 8×8×8 k-mesh, 1 step): 1 s each on 4 vCPUs (Intel Xeon)."]}}